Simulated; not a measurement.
{"formula": "La6Pd2C", "space_group": "P2_1/c", "property": "magnetic moments under pressure", "method": {"name": "r²SCAN, from cells of slightly less and more volume with the shape and atoms relaxed, at 0 K", "program": "dft", "known_error": "In our tests of r²SCAN on three strongly magnetic metals, the net moment's fall with pressure was within 12% of the measured one in two of them, but three times too small in YFe₂, and in 29 crystals whose d ln m/d ln V was 1 or more, another meta-GGA found no magnetic order in half, and typically differed by a factor of two in the rest."}, "caution": "The crystal's structure or ground state is in some doubt; see the notes after the results.", "values": {"log_moment_slope_with_log_volume": 1.38, "hydrostatic_bulk_modulus_GPa": 38.1}, "structure": {"cell": {"a": 6.852, "b": 7.436, "c": 12.363, "beta": 123.08}, "sites": [["La", "4e", 0.1122, 0.0378, 0.2366], ["La", "4e", 0.2271, 0.6907, 0.0584], ["La", "4e", 0.3749, 0.1712, 0.062], ["Pd", "4e", 0.3067, 0.1029, 0.753], ["C", "2a", 0, 0, 0]], "relaxed_in": "r²SCAN", "starting_structure": "a calculated one from the Alexandria database"}, "ground_state": {"method": "r²SCAN", "program": "dft", "energy_above_hull_meV_per_atom": 21, "magnetic_order": "antiferromagnetic"}, "notes_on_the_results": {"notes": ["With 2% less and more volume (steps of 0.02 in ln V), and the shape and atoms relaxed, in the same magnetic order, the pressure changes by +0.79 and −0.73 GPa, which is a bulk modulus of 38.1 GPa. Each 1% of volume changes a by 0.21%, b by 0.37% and c by 0.72%, and the angles too.", "The integral of the spin density's size, which is 0.19 μB per atom, changes by −3.08% when squeezed and by +2.45% when stretched, so d ln m/d ln V is 1.38.", "The remaining notes are on the crystal's structure and ground state.", "Only some starts reach its moments, and DFT often gives such a metal moments that the real one lacks, so this one's may not be real."]}, "run_times": {"this_property": ["r²SCAN relaxation in a fixed cell, 7 runs (18 atoms, 180 k-points, spin-polarised): from 8.1 min to 22 min (both of those: 5 steps) on 16 vCPUs, summing to 1.9 h."]}}